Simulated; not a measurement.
{"formula": "Zr2CuAl", "space_group": "Amm2", "property": "relaxed structure and formation energy", "method": {"name": "r²SCAN", "program": "dft", "known_error": "On alloys and other crystals with few anions or none in our tests, it missed measured formation enthalpies by 0.05 eV per atom and volumes by 1.5% on average. Its competing phases and elements may have used any of our builds. Put on one zero, their energies agreed within 0.13 meV per atom in nine of ten, but about one magnetic run in fifty ended in another state."}, "notes": ["A learned potential took the relaxation's first steps, and DFT finished it. No distortion of lower symmetry was looked for, except any that an order of spins or orbitals brings, so the crystal may be unstable against one.", "The hull is built from a list of measured and predicted phases of these elements, in the same method. Most of those were relaxed by a learned potential and then loosely by DFT, which in a few left the potential's cell as it was.", "In our tests the cohesive energies of 22 transition metals missed by 0.4 eV per atom on average, and a compound carries its elements' errors in proportion.", "The states at the Fermi level are averaged over about 0.1 eV.", "A label such as Zr1 counts that element's sites, in the structure's order.", "The formation energy is relative to ω-Zr (lower in r²SCAN than its usual form), fcc Cu and fcc Al."], "structure": {"cell": {"a": 4.134, "b": 3.378, "c": 10.707}, "sites": [["Zr", "2a", 0, 0, 0], ["Zr", "2b", 0.5, 0, 0.3207], ["Cu", "2a", 0, 0, 0.7298], ["Al", "2b", 0.5, 0, 0.5947]], "relaxed_in": "r²SCAN", "before_relaxation": {"source": "a calculated one from the Alexandria database", "space_group": "Amm2", "cell": {"a": 4.171, "b": 3.341, "c": 10.827}, "sites": [["Zr", "2a", 0, 0, 0], ["Zr", "2b", 0.5, 0, 0.3262], ["Cu", "2a", 0, 0, 0.7319], ["Al", "2b", 0.5, 0, 0.5982]]}}, "values": {"formation_energy_eV_per_atom": -0.293, "energy_above_hull_meV_per_atom": 83, "cohesive_energy_eV_per_atom": 5.01, "band_gap_eV": 0.0, "states_at_fermi_level_per_eV_per_atom": 1.05, "unenhanced_sommerfeld_coefficient_mJ_per_K2_per_mol_of_atoms": 2.47, "density_g_per_cm3": 6.07, "volume_Å3_per_atom": 18.68, "magnetic_order": "none", "dimensions_of_bonding": 3, "is_polar": true, "nearest_neighbours_Å": {"Cu–Al": 2.52, "Zr–Cu": 2.84, "Zr–Al": 2.86}, "neighbours": {"Zr1": "4 Al at 2.86 Å, 3 Cu (1 at 2.89 and 2 at 2.98 Å) and 6 Zr (4 at 3.29 and 2 at 3.38 Å)", "Zr2": "4 Cu at 2.84 Å, 3 Al (1 at 2.93 and 2 at 2.95 Å) and 6 Zr (4 at 3.29 and 2 at 3.38 Å)", "Cu": "2 Al at 2.52 Å (110° apart) and 7 Zr (4 at 2.84, 1 at 2.89 and 2 at 2.98 Å)", "Al": "2 Cu at 2.52 Å (110° apart) and 7 Zr (4 at 2.86, 1 at 2.93 and 2 at 2.95 Å)"}, "shortest_distances_of_other_pairs_Å": {"Cu–Cu": 3.38, "Al–Al": 3.38}, "lowest_mixture_of_other_formulas": [{"formula": "Zr4Al3", "space_group": "P6/mmm", "share_of_atoms": 0.565, "formation_energy_eV_per_atom": -0.512, "structure_is_from": "the Materials Project"}, {"formula": "Zr7Cu10", "space_group": "Cmce", "share_of_atoms": 0.411, "formation_energy_eV_per_atom": -0.183, "structure_is_from": "the Materials Project"}, {"formula": "ZrCuAl", "space_group": "P-62m", "share_of_atoms": 0.024, "formation_energy_eV_per_atom": -0.475, "structure_is_from": "Alexandria"}], "energy_above_that_mixture_meV_per_atom": 83}, "notes_on_the_results": {"notes": ["Another structure of this formula, one from Alexandria in space group P4/mmm, lies 19 meV per atom below the crystal. That structure has a formation energy of −0.311 eV per atom and 18.0 Å³ per atom, and is listed with 4 atoms in its primitive cell. On its own mesh of k-points, that structure's gap is zero in r²SCAN.", "No lower state came from starting with parallel or opposed spins. The first, coarse run had moments, which died in the relaxation."]}, "run_times": {"relaxation_and_ground_state": ["The learned potential PET-MAD, first guess at the structure, which DFT may not use (4 atoms): 13 s on 4 vCPUs (Intel Xeon).", "r²SCAN single point, 14 runs: from 13 s (4 atoms, 144 k-points, spin-polarised) to 76 s (8 atoms, 240 k-points, spin-polarised, light settings) on 4 vCPUs (Intel Xeon), summing to 8.2 min.", "r²SCAN single point, 2 runs (8 atoms, 270 k-points, spin-polarised, light settings): 16 to 41 s each on 16 vCPUs.", "r²SCAN relaxation, 3 runs (4 atoms): from 11 s (540 k-points, spin-polarised, 6 steps) to 15 s (540 k-points, spin-polarised, 5 steps) on 16 vCPUs (AMD EPYC), summing to 38 s.", "r²SCAN single point with band energies (4 atoms, 576 k-points, bands at 490 k-points): 37 s on 4 vCPUs (Intel Xeon).", "Together these used 61 vCPU-minutes."]}}